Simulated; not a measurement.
{"formula": "ScCo", "space_group": "Pm-3m", "property": "altermagnetism and spin splitting", "method": {"name": "r²SCAN", "program": "dft", "known_error": "Its classing of a given order agreed with a second analysis for all 137 antiferromagnets in our tests, so it is as sure as the calculated order and structure."}, "notes": ["The remaining notes are on the crystal's structure and ground state.", "r²SCAN can give a metal moments that are too large, or that the real one lacks, and can choose the wrong order."], "caution": "The crystal's structure or ground state is in some doubt; see the notes after the results.", "structure": {"cell": {"a": 3.138}, "sites": [["Sc", "1a", 0, 0, 0], ["Co", "1b", 0.5, 0.5, 0.5]], "relaxed_in": "r²SCAN", "starting_structure": "a measured one from the Crystallography Open Database"}, "values": {"is_altermagnet": false, "largest_spin_moment_within_a_sphere_μB": 1.18}, "ground_state": {"method": "r²SCAN", "program": "dft", "energy_above_hull_meV_per_atom": 0, "magnetic_order": "antiferromagnetic"}, "notes_on_the_results": {"notes": ["In the calculated order, spins are opposed in 1/3 of the Co–Co pairs at 3.14 Å and in 2/3 at 4.44 Å. The real crystal's pattern can be another.", "It isn't an altermagnet, since a translation takes one spin's atoms to the other's, which makes the two spins' bands the same at every k-point. None of the orders that were searched is one.", "The remaining notes are on the crystal's structure and ground state.", "In its magnetic order, a distortion strains the crystal by up to 1.5%, which is averaged out in the structure that is given."]}}